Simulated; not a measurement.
{"formula": "Sr2ScGaO5", "space_group": "Ima2", "property": "electronic permittivity and Born charges", "method": {"name": "HSE06 perturbation theory, with the ions held, on the structure from r²SCAN", "program": "dft", "known_error": "In our tests of HSE06 on 19 crystals without moments, the electronic permittivity was typically 2% from the measured one, and at worst 35% too low."}, "notes": ["Those differ slightly, which adds to the error of any difference between the runs, and can by itself fail a check.", "The indices and the reflectance, at normal incidence, hold well below the gap and above the vibrations, and the polarisability is by Clausius and Mossotti's relation. A single permittivity is a mean over directions, and the single index and the reflectance follow from the mean electronic permittivity. The principal indices are listed lowest first, and the birefringence is their spread.", "Tensors have x along a and y in the plane of a and b, and a Born tensor is that of the atom at its site's listed position, with a row for each direction of the field. An element's sites are numbered in the structure's order.", "The structure's stability wasn't tested in HSE06.", "The remaining notes are on the crystal's structure and ground state.", "The gap in r²SCAN is typically 20 to 30% too narrow, by our tests."], "caution": "Some of these results are doubtful; see the notes after them.", "structure": {"cell": {"a": 15.112, "b": 5.925, "c": 5.697}, "sites": [["Sr", "8c", 0.1116, 0.0205, 0], ["Sc", "4a", 0, 0, 0.4937], ["Ga", "4b", 0.25, 0.5722, 0.0238], ["O", "4b", 0.25, 0.6592, 0.3447], ["O", "8c", 0.012, 0.7465, 0.2459], ["O", "8c", 0.1441, 0.0663, 0.4721]], "relaxed_in": "r²SCAN", "starting_structure": "a calculated one from the Materials Project"}, "values": {"electronic_permittivity": 3.46, "refractive_index": 1.86, "principal_refractive_indices": [1.843, 1.863, 1.871], "birefringence": 0.029, "reflectance_below_the_gap": 0.09, "electronic_polarisability_Å3_per_formula_unit": 13.7, "electronic_permittivity_tensor": [[3.4, 0, 0], [0, 3.5, 0], [0, 0, 3.47]], "born_charges_e": [{"site": "Sr", "mean": 2.43, "tensor": [[2.3, 0, -0.07], [-0.08, 2.57, 0.03], [-0.08, 0.06, 2.42]]}, {"site": "Sc", "mean": 3.93, "tensor": [[3.36, 0.24, 0], [-0.25, 4.32, 0], [0, 0, 4.09]]}, {"site": "Ga", "mean": 2.74, "tensor": [[3.11, 0, 0], [0, 2.42, 0.07], [0, -0.19, 2.68]]}, {"site": "O1", "mean": -2.14, "tensor": [[-1.98, 0, 0], [0, -1.98, -0.49], [0, -0.52, -2.47]]}, {"site": "O2", "mean": -2.53, "tensor": [[-1.77, 0, 0], [0.01, -2.99, -0.72], [0, -0.75, -2.82]]}, {"site": "O3", "mean": -2.16, "tensor": [[-2.78, 0.27, -0.07], [0.37, -1.96, 0.05], [-0.1, 0.01, -1.75]]}]}, "ground_state": {"method": "r²SCAN", "program": "dft", "energy_above_hull_meV_per_atom": 0, "magnetic_order": "none"}, "notes_on_the_results": {"notes": ["The field's k-mesh was a little too coarse. So HSE06's response is corrected by two thirds of the change that r²SCAN shows from that mesh to a converged one, since HSE06's electronic permittivity changed by about that share in our tests. Uncorrected, the mean electronic permittivity is 3.42."]}, "run_times": {"this_property": ["HSE06 single point (18 atoms, 9 k-points): 11 s on 16 vCPUs (AMD EPYC).", "HSE06 DFPT permittivity and Born charges with their ground state (18 atoms, 9 k-points): 4.7 min on 16 vCPUs (AMD EPYC).", "r²SCAN DFPT permittivity and Born charges with their ground state (18 atoms, 9 k-points): 84 s on 4 vCPUs (AMD EPYC).", "r²SCAN DFPT permittivity and Born charges with their ground state (18 atoms, 32 k-points, 32-point k-mesh for the density and further k-points of its own for the field's response): 38 s on 4 vCPUs (AMD EPYC 9R45).", "Together these used 86 vCPU-minutes."]}}